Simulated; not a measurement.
{"formula": "Sc6As2PTe3", "space_group": "C2/m", "property": "optical response and colour of a metal", "method": {"name": "r²SCAN", "program": "dft", "known_error": "In our tests on 21 metals, its reflectance near 633 nm missed the measured one by 4 percentage points in the median, but by 19 to 28 in copper, TiN and AuAl₂, and in an earlier test by 38 in VN."}, "notes": ["The spectrum is that of independent particles, without local fields or spin–orbit coupling. The free electrons' damping isn't calculated, but taken as 0.1 eV. The transitions between bands are smeared by 0.1 eV, and their lifetimes, which would smooth peaks and dips, are left out.", "A reflectance is a flat surface's at normal incidence, and the colour is that of its mirror reflection in daylight. They and ε are means over polarisations. The film is free-standing and has that mean ε, and the sunlight is AM1.5G. The sphere is far smaller than the wavelength, and a value for a range is a mean over photon energy.", "The lowest plasmon is taken as the first energy at which ε₁ rises through zero with an ε₂ under 2, or under 5 if that zero is sharp. The strongest peak of energy loss can lie far higher. Over 8 eV ε₁ often grazes zero, so the plasmon can be many eV wide, and another zero could have counted. Its energy hasn't been tested against measurement."], "values": {"unscreened_plasma_energy_of_free_electrons_eV": 2.98, "least_unscreened_plasma_energy_over_polarisations_eV": 1.95, "polarisation_of_plasmon_and_onset": "in the direction in which the crystal conducts best", "lowest_plasmon_eV": 17.08, "interband_onset_eV": null, "reflectance_percent": {"450 nm": 33, "550 nm": 33, "633 nm": 33, "650 nm": 33}, "permittivity_at_633_nm": {"ε1": 6.6, "ε2": 8.7}, "interband_ε2": {"0.5 eV": 14, "0.75 eV": 4.7, "1 eV": 2.4, "1.25 eV": 4.5, "1.5 eV": 10, "2 eV": 8.5, "3 eV": 9.0, "5 eV": 9.2}, "colour_CIELAB": {"L*": 64, "a*": 1, "b*": 0, "C*": 1}, "sunlight_absorbed_by_an_opaque_piece_percent": 61, "daylight_through_a_10_nm_film_percent": 45, "width_of_hyperbolic_range_eV": 0.38, "absorption_of_a_small_sphere_in_water_um2_per_um3": {"400 to 700 nm": 12, "700 to 1350 nm": 9.7}, "mean_interband_ε2_from_800_to_2500_nm": 5.7}, "structure": {"cell": {"a": 17.571, "b": 3.954, "c": 8.079, "beta": 104.96}, "sites": [["Sc", "4i", 0.1534, 0, 0.0968], ["Sc", "4i", 0.1734, 0, 0.5621], ["Sc", "4i", 0.4939, 0, 0.7799], ["As", "4i", 0.3335, 0, 0.6681], ["P", "2a", 0, 0, 0], ["Te", "2c", 0, 0, 0.5], ["Te", "4i", 0.3318, 0, 0.1669]], "relaxed_in": "r²SCAN", "starting_structure": "a calculated one from the Alexandria database"}, "ground_state": {"method": "r²SCAN", "program": "dft", "energy_above_hull_meV_per_atom": 37, "magnetic_order": "none"}, "notes_on_the_results": {"notes": ["The free electrons' plasma energy is 2.98 eV (3.7 along b, 3.0 at 44° from a and 2.0 at 29° from c). The plasmon is given for light polarised in the direction in which the crystal conducts best. That polarisation's ε₁ first rises through zero at 1.15 eV, but with an ε₂ of 3.7 that is too damped to count as a plasmon. With such a loss a zero counts only if its width is under a fifth of its energy, and this one's width is 0.25 eV, which depends on the assumed damping. The lowest zero that is sharp, or has little loss, is the plasmon at 17.08 eV.", "Up to 8 eV, the mean ε₂ of the transitions between bands has local peaks of 10 at 1.6 eV and 12 at 4.1 eV. For light polarised in the direction in which the crystal conducts best, the ε₂ of the transitions between bands is already over 1 at 0.3 eV, the lowest energy that is looked at, so no onset is given. A clear window, in which it stays under 1 just above the plasmon, is looked for only where the plasmon lies under 5 eV.", "At 633 nm, depending on the polarisation, the reflectance runs from 30 to 39%, a contrast of 9 points.", "Between 0.5 and 5 eV, a small sphere of it in water absorbs with its most prominent peak at 1.06 eV, where its cross-section for each volume is 21 μm² per μm³ and ε is −3.1 + 3.4i for the polarisation that absorbs most. By 5 eV that cross-section has risen further, to 51. The sphere's plasmon needs ε₁ near −3.5 and a small ε₂.", "From 0.68 eV to 1.06 eV the crystal is hyperbolic: ε₁ is negative for one polarisation and positive for another, and in both larger in size than ε₂. The loss matters least at 0.77 eV, where ε is −20 + 6.9i along b and 6.8 + 2.3i at 35° from c. Its lower end is set by the positive ε₁, and just beyond it ε is 2.8 + 3.1i at 35° from c. Its upper end is set by the negative ε₁, and just beyond it ε is −3.6 + 3.7i at 51° from a."]}, "run_times": {"this_property": ["r²SCAN single point with independent-particle optics (12 atoms, 240 k-points, 120-point k-mesh for the optics, 183 bands, k·p interpolation between the k-points): 66 s on 16 vCPUs (AMD EPYC)."]}}